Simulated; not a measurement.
{"formula": "Li5Ti2V5O12", "space_group": "P1", "property": "orbital make-up of the electronic states", "method": {"name": "r²SCAN+U (U = 1.4 eV on Ti and 1 eV on V), with Löwdin's projections of the states", "program": "our DFT code", "known_error": "In our tests on eleven compounds of Cr to Ni, VASP's U, which acts on other orbitals than our DFT code's, gave the d states 1 to 9 points more of the valence edge, in one made the lowest empty state another band's, and moved the d states' centre up by up to 0.4 eV and the anion's p down by up to 0.6 in the five where those were compared, while another choice of orbitals often changes a share by 10 to 60% of itself."}, "notes": ["Our DFT code projects the states on free atoms' orbitals, made orthogonal by Löwdin's method, and our own script averages over energy, so counts and shares are approximate.", "A shell's centre is the mean energy of the middle 80% of its filled states, over all its element's atoms, and its marks are the means around their 10% and 90% points. Its count includes its share of the bonds, so a formally empty shell has one too.", "What a shell has below the lowest energy that is counted, as in the 2s bands of N, O and F, is left out, so its count can be short.", "Energies are from the valence-band top, and states are counted down to −12 eV. A shell may have gaps between its marks, so its centre is a mean and needn't be a level. Weight in a distant band can pull a mark far out, and the centre too.", "The U lowers the filled states of the shell that it acts on and raises the empty ones, so these figures depend on its size.", "The shares of the highest filled and the lowest empty state are means over any states that are degenerate with them. Those within 0.3 eV can differ, since a flatter band nearby can outweigh that state.", "The rest of the states lies in shells that aren't named, such as most elements' outer s, or in no orbital, as between the atoms. Most metals' empty p shells aren't projected on, so their neighbours' counts and shares take in part of that weight.", "The remaining notes are on the crystal's structure and ground state.", "In our tests on oxides, the gap in r²SCAN with a U missed measured ones by 0.5 eV on average, and was about as often too wide as too narrow.", "r²SCAN+U can choose the wrong magnetic order, or give one to a crystal that really has none.", "With a U, an order of the d orbitals can distort a crystal far more than it really does."], "caution": "The crystal's structure or ground state is in some doubt; see the notes after the results.", "values": {"filled_shells": {"Ti 3d": {"electrons_per_atom": 2.0, "centre_eV": -5.45, "lower_mark_eV": -7.0, "upper_mark_eV": -1.1}, "V 3d": {"electrons_per_atom": 3.4, "centre_eV": -1.97, "lower_mark_eV": -6.2, "upper_mark_eV": -0.2}, "O 2p": {"electrons_per_atom": 5.1, "centre_eV": -5.23, "lower_mark_eV": -6.8, "upper_mark_eV": -3.5}}, "shares_within_0.3_eV_of_the_valence_band_top_percent": {"V 3d": 81, "O 2p": 14, "Ti 3d": 4, "the rest": 1}, "shares_within_0.3_eV_of_the_conduction_band_bottom_percent": {"V 3d": 84, "O 2p": 11, "Ti 3d": 5, "the rest": 1}, "shares_of_the_highest_filled_state_percent": {"V 3d": 87, "O 2p": 11, "Ti 3d": 1, "the rest": 1}, "shares_of_the_lowest_empty_state_percent": {"V 3d": 82, "O 2p": 11, "Ti 3d": 6, "the rest": 1}, "other_spins_edge_below_the_valence_band_top_eV": 0.1, "other_spins_edge_above_the_conduction_band_bottom_eV": 0.34, "top_and_bottom_have_opposite_spins": true}, "structure": {"cell": {"a": 5.07, "b": 5.115, "c": 9.84, "alpha": 84.71, "beta": 78.65, "gamma": 60.68}, "sites": [["Li", "1a", 0, 0, 0], ["Li", "1a", 0.0926, 0.3151, 0.7564], ["Li", "1a", 0.3273, 0.3178, 0.9998], ["Li", "1a", 0.4846, 0.0127, 0.5169], ["Li", "1a", 0.8251, 0.3403, 0.514], ["Ti", "1a", 0.4161, 0.6534, 0.7613], ["Ti", "1a", 0.9077, 0.6665, 0.256], ["V", "1a", 0.1515, 0.6692, 0.5149], ["V", "1a", 0.2388, 0.0038, 0.2623], ["V", "1a", 0.5791, 0.3244, 0.2553], ["V", "1a", 0.6715, 0.6537, 0.9995], ["V", "1a", 0.7544, 0.9934, 0.7539], ["O", "1a", 0.0535, 0.6641, 0.8748], ["O", "1a", 0.1399, 0.9761, 0.6384], ["O", "1a", 0.1808, 0.3548, 0.3823], ["O", "1a", 0.276, 0.6671, 0.1386], ["O", "1a", 0.3833, 0.9779, 0.8741], ["O", "1a", 0.4578, 0.3477, 0.6376], ["O", "1a", 0.5402, 0.6606, 0.3785], ["O", "1a", 0.6363, 0.9757, 0.1343], ["O", "1a", 0.6924, 0.3318, 0.8743], ["O", "1a", 0.7778, 0.6673, 0.6408], ["O", "1a", 0.8607, 0.9809, 0.3807], ["O", "1a", 0.9589, 0.3432, 0.1355]], "relaxed_in": "r²SCAN+U (U = 1.4 eV on Ti and 1 eV on V)", "starting_structure": "a calculated one from the Materials Project"}, "ground_state": {"method": "r²SCAN+U", "program": "our DFT code", "energy_above_hull_meV_per_atom": 3, "magnetic_order": "ferrimagnetic"}, "notes_on_the_results": {"notes": ["The remaining notes are on the crystal's structure and ground state.", "The crystal's relaxation began in space group C2 with 24 atoms in the primitive cell, and didn't keep that symmetry.", "The electrons with a U may settle in several states, and this is the lowest that a search found in this cell."]}, "run_times": {"this_property": ["Our DFT code, r²SCAN+U single point with density of states (24 atoms, 147 k-points, 1,014-point k-mesh for the density of states, spin-polarised): 7.3 min on 16 vCPUs (Intel Xeon)."]}}